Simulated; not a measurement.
{"formula": "Ca2Sb2O7", "space_group": "Imma", "property": "point defect", "of": {"defect": "W on Sb's site", "site": ["Sb", "4b", 0, 0, 0.5]}, "method": {"name": "r²SCAN supercell at one k-point, searched from several starting structures in PBEsol, relaxed in VASP, given its energies by single points in our DFT code, corrected for its size, and set against HSE06's band edges", "program": "VASP 6.6.1 for the supercells' structures, with our DFT code for their energies, our DFT code for the band edges and the permittivity, and pydefect 0.10.1 for the correction", "known_error": "Twenty donors' levels were 0.15 eV from measured ones on average, but the seven deeper than 0.1 eV were 0.4 off and the worst 1.4; formation energies were 0.5 eV off for Schottky and Frenkel pairs, nearly all in halides, and a like calculation of neutral oxygen vacancies was 0.8 eV off. All those tests but the oxygen vacancies' had VASP's energies for the supercells, and not our DFT code's. The cells weren't relaxed again in our DFT code, which would usually change the energies only slightly."}, "notes": ["Charges from +1 to −1 were calculated, in a supercell of 88 atoms whose images lie 10.5 Å apart. There, at one mean-value k-point, away from Γ, VASP relaxed twelve defect structures with PBEsol, and then, with r²SCAN, the best at each charge that the defect held. A relaxation stops, often at its first step in the second functional, once it is predicted to gain under 4 meV more in the first or 8 meV in the second, and that gain is counted. One that runs out of steps may have up to 50 meV left. The size correction (after Kumagai and Oba) uses a static permittivity of 12 to 21 by axis. Of two sites it is on the one that is lowest at a charge of +1, by 0.07 eV in PBEsol. Its other charges were started only there, and on another site its levels may differ.", "Spin–orbit coupling is left out, though it is strong in the 5d shell of W, so any level or spin that involves that shell is less sure.", "The remaining notes are on the crystal's structure and ground state.", "The gap in r²SCAN is typically 20 to 30% too narrow, by our tests."], "caution": "Some of these results are doubtful; see the notes after them.", "values": {"host_band_gap_eV": 3.78, "stable_charges": [1, 0], "further_charges_may_be_stable": true, "transition_levels": [{"charges": "+1/0", "above_valence_band_eV": null, "below_conduction_band_eV": null}], "formation_energy_with_fermi_level_at_valence_band_top_eV": {"+1": -2.33, "0": null}, "formation_energy_with_fermi_level_in_mid_gap_eV": -0.44, "growth_for_these_energies": {"favours_the_defect": "most", "chemical_potentials_from_elements_at_0_K_eV": {"W": -3.01, "Sb": 0.0}, "in_equilibrium_with": ["elemental Sb", "solid CaWO₄ from the Materials Project", "solid Ca₃WO₆ from the Materials Project"]}, "unpaired_electrons": {"+1": 0, "0": 1}}, "structure": {"cell": {"a": 7.314, "b": 10.228, "c": 7.479}, "sites": [["Ca", "4a", 0, 0, 0], ["Ca", "4c", 0.25, 0.25, 0.25], ["Sb", "4b", 0, 0, 0.5], ["Sb", "4d", 0.25, 0.25, 0.75], ["O", "4e", 0, 0.25, 0.8472], ["O", "8h", 0, 0.0938, 0.2713], ["O", "16j", 0.2086, 0.1182, 0.5634]], "relaxed_in": "r²SCAN", "starting_structure": "a calculated one from the Materials Project"}, "ground_state": {"method": "r²SCAN", "program": "our DFT code", "energy_above_hull_meV_per_atom": 0, "magnetic_order": "none"}, "notes_on_the_results": {"notes": ["Aligned by the mean electrostatic potential, HSE06's valence-band top lies 0.84 eV below r²SCAN's, and its conduction-band bottom 0.29 eV above r²SCAN's, whose gap is 2.65 eV with the supercell's settings. These values leave out spin–orbit coupling, which hardly changes the ground state's gap. Unless it is said below, a deep level stays put while those edges move, so its depth changes by that edge's shift.", "The formation energies and levels are from single points in our DFT code with r²SCAN, at the same k-point, on the structures that VASP relaxed: the perfect cell's and the defect's at charges of +1 and 0, and also as the trapped electron distorts it. The elements' energies are our DFT code's too, as the chemical potentials are. The structures, the spins, the orbitals that decide which states count and the relaxation that follows a capture are VASP's. So are r²SCAN's own gap and band edges above. Any other structure's energy is VASP's, plus the two codes' difference at the nearest of those charges.", "It isn't known whether the defect can turn negative.", "At a charge of +1, it has 6 O at 1.90 to 1.93 Å, where Sb had 6 O at 1.96 to 2.00 Å. At a charge of 0 the defect has the localised electron. 73% of its orbital is on one W. The W's 6 bonds to O, of 1.90 to 1.93 Å, lengthen by between 0.00 and 0.07 Å.", "The following capture's numbers are only for information, and aren't settled, since the energy of one of its two charges isn't. At a charge of 0 the defect can capture a hole from the valence-band top, which frees 2.81 eV. The atoms then move, by 1.6 amu^½ Å in mass-weighted distance, and give 0.98 eV to phonons, so the emission peaks at 1.83 eV. Of that relaxation, 0.41 eV is the correction for the cell's size, mostly for the ions' polarisation beyond it. The motion and its forces are only those within the cell. By the forces that set off that motion, the phonons' mean energy is 77 meV, and so the Huang–Rhys factor is 13. That makes the band 0.64 eV wide at half its height in the cold, and 0.68 eV at 300 K. The two states' parabolas cross 0.86 eV up, which is the classical barrier to capture without light. Any error in HSE06's gap passes into these energies.", "Where W has a partly filled d or f shell, its levels are less sure, since r²SCAN misplaces such a shell. At a charge of −1 the extra electrons spread widely from each of the search's usual starting structures that settled in PBEsol, whose conduction band lies too low. So four distorted starting structures were relaxed again at a k-point where that band lies 0.92 eV higher. None gave a settled structure with those electrons localised in the gap. A DX centre isn't ruled out.", "At a charge of 0 the electron settles deeply on W, whose empty d levels r²SCAN may put far too low, so that charge's energy and levels aren't settled.", "These numbers aren't settled, and are only for information. With the Fermi level at the valence-band top, the formation energy came out at 0.48 eV at a charge of 0. A localised carrier's energy is from an orbital of the distorted cell without it, and moves with its band edge from r²SCAN to HSE06. Counted from the valence-band top, the runs put the level (+1/0) at 2.81 eV.", "O₂ is taken as no richer than at 1000 K and 1 bar, and all else is at 0 K. With the Fermi level less than 2.33 eV above the valence-band top its energy is below zero, so it would form until it had pushed the Fermi level back.", "Only the nearest neighbours are listed, so longer bonds may be left out. HSE06 often makes so wide a gap too narrow, by a few tenths of an eV or, in the widest, by over 2 eV, so levels may lie further from one edge or both than is given, and one just inside the true gap may be missed. The edges' error also passes into the formation energies of charged states, and of those with a shallow or localised carrier.", "The remaining notes are on the crystal's structure and ground state.", "Only estimates put some other structures of this formula higher, so one may still be lower. They rest partly on a stored DFT result in our DFT code's r²SCAN+rVV10, shifted by a fit to the scale of our DFT code's r²SCAN, and partly on structures that a learned potential relaxed, and DFT didn't."]}, "run_times": {"this_property": ["Our DFT code, r²SCAN single point, 5 runs: from 6 s (22 atoms, 45 k-points) to 93 s (88 atoms, 1 k-point, spin-polarised) on 4 vCPUs (Intel Xeon), summing to 4.1 min.", "Our DFT code, HSE06 single point with band energies (22 atoms, 45 k-points, bands at 2 k-points): 1.9 min on 16 vCPUs (AMD EPYC).", "Our DFT code, r²SCAN single point with band energies, 2 runs (22 atoms, 4×4×4 k-mesh): 14 s (bands at 4 k-points) and 29 s (bands at 14 k-points) on 4 vCPUs (Intel Xeon).", "Our DFT code, r²SCAN DFPT Γ-point phonons, permittivity and Born charges with their ground state (22 atoms, 45 k-points, further k-points of its own for the field's response): 55 s on 16 vCPUs (AMD EPYC).", "pydefect, finite-size charge corrections, 17 runs: 2 to 4 s each on 4 vCPUs (AMD EPYC), summing to 44 s.", "Its runs, timed or not, include those on the perfect crystal, and any on an element, but not those behind its hull of competing phases."]}}